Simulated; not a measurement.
{"formula": "C3H10N9NaO5", "space_group": "Pc", "property": "orbital make-up of the electronic states", "method": {"name": "r²SCAN+rVV10, with Löwdin's projections of the states", "program": "our DFT code", "known_error": "In our tests on 61 crystals, our DFT code and VASP agreed within 0.05 eV on a centre and 1 point on a share nine times in ten, but another choice of orbitals often changes a share by 10 to 60% of itself, and typically moves a centre by 0.1 eV, or by 0.3 for an early metal's d and 0.7 for a metal's p."}, "notes": ["Our DFT code projects the states on free atoms' orbitals, made orthogonal by Löwdin's method, and our own script averages over energy, so counts and shares are approximate.", "A shell's centre is the mean energy of the middle 80% of its filled states, over all its element's atoms, and its marks are the means around their 10% and 90% points. Its count includes its share of the bonds, so a formally empty shell has one too.", "Energies are from the valence-band top, and states are counted down to −12 eV. A shell may have gaps between its marks, so its centre is a mean and needn't be a level. Weight in a distant band can pull a mark far out, and the centre too.", "The shares of the highest filled and the lowest empty state are means over any states that are degenerate with them. Those within 0.3 eV can differ, since a flatter band nearby can outweigh that state.", "The rest of the states lies in shells that aren't named, such as most elements' outer s, or in no orbital, as between the atoms. Most metals' empty p shells aren't projected on, so their neighbours' counts and shares take in part of that weight.", "The remaining notes are on the crystal's structure and ground state.", "The gap in r²SCAN+rVV10 is typically 20 to 30% too narrow, by our tests."], "caution": "Some of these results are doubtful; see the notes after them.", "structure": {"cell": {"a": 11.634, "b": 3.438, "c": 15.037, "beta": 121.76}, "sites": [["Na", "2a", -0.0013, 0.0576, -0.0014], ["C", "2a", 0.3614, 0.247, 0.215], ["C", "2a", 0.4329, 0.3126, 0.1603], ["C", "2a", 0.5751, 0.209, 0.2104], ["O", "2a", 0.0035, 0.264, 0.749], ["O", "2a", 0.0779, 0.4236, 0.4384], ["O", "2a", 0.4331, 0.4777, 0.5213], ["O", "2a", 0.6393, 0.2953, 0.9782], ["O", "2a", 0.9026, 0.4532, 0.5469], ["N", "2a", 0.2086, 0.8846, 0.746], ["N", "2a", 0.2334, 0.1208, 0.1693], ["N", "2a", 0.3156, 0.7679, 0.8331], ["N", "2a", 0.3625, 0.4629, 0.0678], ["N", "2a", 0.4143, 0.3171, 0.3167], ["N", "2a", 0.6505, 0.1979, 0.1663], ["N", "2a", 0.6538, 0.0939, 0.3095], ["N", "2a", 0.7737, 0.0755, 0.2378], ["N", "2a", 0.7748, 0.0149, 0.3234], ["H", "2a", 0.0568, 0.4811, 0.8699], ["H", "2a", 0.0757, 0.1032, 0.7512], ["H", "2a", 0.1755, 0.4543, 0.4849], ["H", "2a", 0.3679, 0.3623, 0.4488], ["H", "2a", 0.5617, 0.4457, 0.9231], ["H", "2a", 0.6446, 0.0814, 0.938], ["H", "2a", 0.627, 0.2455, 0.09], ["H", "2a", 0.807, 0.4875, 0.0167], ["H", "2a", 0.9375, 0.4143, 0.6217], ["H", "2a", 0.9345, 0.0845, 0.7422]], "relaxed_in": "r²SCAN+rVV10", "starting_structure": "a measured one from the Crystallography Open Database"}, "values": {"filled_shells": {"C 2p": {"electrons_per_atom": 2.3, "centre_eV": -5.76, "lower_mark_eV": -10.8, "upper_mark_eV": -1.1}, "O 2p": {"electrons_per_atom": 4.9, "centre_eV": -3.59, "lower_mark_eV": -7.2, "upper_mark_eV": -0.9}, "N 2p": {"electrons_per_atom": 3.2, "centre_eV": -4.2, "lower_mark_eV": -10.0, "upper_mark_eV": -1.1}, "H 1s": {"electrons_per_atom": 0.4, "centre_eV": -6.74, "lower_mark_eV": -9.1, "upper_mark_eV": -3.8}}, "shares_within_0.3_eV_of_the_valence_band_top_percent": {"N 2p": 48, "O 2p": 27, "C 2p": 23, "the rest": 2}, "shares_within_0.3_eV_of_the_conduction_band_bottom_percent": {"N 2p": 63, "C 2p": 25, "O 2p": 8, "the rest": 3}, "shares_of_the_highest_filled_state_percent": {"N 2p": 49, "O 2p": 26, "C 2p": 24, "the rest": 1}, "shares_of_the_lowest_empty_state_percent": {"N 2p": 65, "C 2p": 23, "O 2p": 8, "the rest": 3}}, "ground_state": {"method": "r²SCAN+rVV10", "program": "our DFT code", "energy_above_hull_meV_per_atom": 256, "magnetic_order": "none"}, "notes_on_the_results": {"notes": ["What a shell has below the lowest energy that is counted, as in the 2s bands of N, O and F, is left out, so its count can be short. That limit may run through a band here, so the marks and centres of C 2p may depend on it.", "The remaining notes are on the crystal's structure and ground state.", "Its volume ends 5% smaller than in the measured structure from which it began. The calculation leaves out thermal and zero-point expansion."]}, "run_times": {"this_property": ["Our DFT code, r²SCAN+rVV10 single point with density of states (56 atoms, 63 k-points, 400-point k-mesh for the density of states): 2.7 min on 16 vCPUs (AMD EPYC)."]}}